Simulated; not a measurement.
{"formula": "SnS", "space_group": "Amm2", "property": "optical response and colour of a metal", "method": {"name": "r²SCAN+rVV10", "program": "dft", "known_error": "In our tests on 21 metals, its reflectance near 633 nm missed the measured one by 4 percentage points in the median, but by 19 to 28 in copper, TiN and AuAl₂, and in an earlier test by 38 in VN."}, "notes": ["The spectrum is that of independent particles, without local fields or spin–orbit coupling. The free electrons' damping isn't calculated, but taken as 0.1 eV. The transitions between bands are smeared by 0.1 eV, and their lifetimes, which would smooth peaks and dips, are left out.", "A reflectance is a flat surface's at normal incidence, and the colour is that of its mirror reflection in daylight. They and ε are means over polarisations. The film is free-standing and has that mean ε, and the sunlight is AM1.5G. The sphere is far smaller than the wavelength, and a value for a range is a mean over photon energy.", "Local fields would change ε most for light polarised perpendicular to its chains."], "caution": "Some of these results are doubtful; see the notes after them.", "structure": {"cell": {"a": 3.914, "b": 9.402, "c": 8.357}, "sites": [["Sn", "2a", 0, 0, 0], ["Sn", "4e", 0.5, 0.2137, 0.2483], ["S", "2b", 0.5, 0, 0.7865], ["S", "4d", 0, 0.2049, 0.4513]], "relaxed_in": "r²SCAN+rVV10", "starting_structure": "a calculated one from the Alexandria database"}, "values": {"unscreened_plasma_energy_of_free_electrons_eV": null, "polarisation_of_plasmon_and_onset": "none, as they are those of the mean ε", "lowest_plasmon_eV": null, "interband_onset_eV": 0.67, "reflectance_percent": {"450 nm": 46, "550 nm": 46, "633 nm": 45, "650 nm": 44}, "permittivity_at_633_nm": {"ε1": 22, "ε2": 12}, "interband_ε2": {"0.5 eV": 0.12, "0.75 eV": 1.5, "1 eV": 1.9, "1.25 eV": 2.4, "1.5 eV": 3.3, "2 eV": 13, "3 eV": 16, "5 eV": 8.5}, "colour_CIELAB": {"L*": 73, "a*": -1, "b*": 0, "C*": 1}, "sunlight_absorbed_by_an_opaque_piece_percent": 60, "daylight_through_a_10_nm_film_percent": 24, "width_of_hyperbolic_range_eV": 0.0, "absorption_of_a_small_sphere_in_water_um2_per_um3": {"400 to 700 nm": 7.8, "700 to 1350 nm": 1.1}, "mean_interband_ε2_from_800_to_2500_nm": 1.9}, "ground_state": {"method": "r²SCAN+rVV10", "program": "dft", "energy_above_hull_meV_per_atom": 96, "magnetic_order": "none"}, "notes_on_the_results": {"notes": ["In this method it is a semimetal, whose few free carriers depend on how the Fermi level is smeared. Their plasma energy comes out about 1.2 eV (1.2 along a, 1.3 along b and 1.2 along c), which is too rough to count as a value, and the plasmon gets none either.", "Up to 8 eV, the mean ε₂ of the transitions between bands has a local peak of 18 at 2.4 eV. It first reaches 1 at 0.67 eV.", "At 633 nm, by axis, ε is 29 + 17i along a, 20 + 11i along b and 18 + 7.5i along c. Depending on the polarisation, it reflects 51% along a, 44% along b and 41% along c, a contrast of 10 points.", "The absorption of a small sphere of it in water has no strong, clear peak between 0.5 and 5 eV, but rises to 59 μm² per μm³ by 5 eV. The sphere's plasmon needs ε₁ near −3.5 and a small ε₂.", "From 3.07 eV to 3.37 eV, ε₁ is negative for one polarisation and positive for another, and that is the widest of several such stretches. But to count as hyperbolic it has to be larger in size than ε₂ in both, and no such range is 0.05 eV wide. Within that stretch it comes nearest at 3.24 eV, where ε is −1.2 + 14i along a, 10 + 16i along b and 4.1 + 16i along c.", "The remaining notes are on the crystal's structure and ground state.", "The crystal lies 96 meV per atom above another structure of this formula, a measured one (COD 8104281) in space group Pnma."]}, "run_times": {"this_property": ["r²SCAN+rVV10 single point with independent-particle optics (6 atoms, 384 k-points, 192-point k-mesh for the optics, 74 bands, k·p interpolation between the k-points): 50 s on 4 vCPUs (Intel Xeon)."]}}